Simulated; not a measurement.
{"formula": "CuMnTeS", "space_group": "R3m", "property": "magnetic ground state among collinear orders", "method": {"name": "r²SCAN", "program": "dft", "known_error": "On metals of V to Ni other than oxides and halides in our tests, it told rightly whether a magnet has a net moment or is an antiferromagnet in 82 of 96, made strong magnets' net moments 14% too large on average, and gave moments to 13 of 22 that have no magnetic order. Its competing phases and elements may have used any of our builds. Put on one zero, their energies agreed within 0.13 meV per atom in nine of ten, but about one magnetic run in fifty ended in another state."}, "notes": ["The moments are spins alone, and a site's is that within a sphere whose radius is about 0.4 of its atom's shortest bond.", "The values with spin–orbit coupling rest on a further run, with no atom moved and the spins started along c. All the others leave it out.", "Plain r²SCAN's moments in the antiferromagnetic metals that we tested were about right where the measured ones are large, but 1 to 2 μB too high where those are about 2 μB or less. Plain r²SCAN also gives moments, small or large, to many metals that have no magnetic order.", "Without a U, r²SCAN can turn an insulating sulfide or selenide with moments into a metal, as r²SCAN did GaV₄S₈ in our tests, though most such metals had no gap in HSE06 either."], "caution": "Some of these results are doubtful; see the notes after them.", "structure": {"cell": {"a": 3.969, "c": 20.346}, "sites": [["Cu", "3a", 0, 0, 0], ["Mn", "3a", 0, 0, 0.4779], ["Te", "3a", 0, 0, 0.6132], ["S", "3a", 0, 0, 0.1112]], "relaxed_in": "r²SCAN", "starting_structure": "a calculated one from the Alexandria database"}, "values": {"magnetic_order": "antiferromagnetic", "kind_of_order_is_decided_in_this_method": true, "net_moment_μB_per_formula_unit": 0.0, "site_moments_μB": {"Cu": [0.04, -0.04], "Mn": [4.09, -4.09], "Te": [0.03, -0.03]}, "with_spin_orbit": {"sizes_of_spin_moments_μB": {"Mn": 4.1}}, "without_it_on_the_same_k_points": {"sizes_of_spin_moments_μB": {"Mn": 4.1}}, "list_of_orders": [{"order": "the ground state's order (spins opposed in 2/3 of the Mn–Mn pairs at 4.00 Å, 2/3 at 6.93 Å and 2/3 at 7.13 Å)", "energy_meV_per_magnetic_atom": -47}, {"order": "spins opposed in 2/3 of the Mn–Mn pairs at 4.00 Å, 1/3 at 6.93 Å and 2/3 at 7.13 Å", "energy_meV_per_magnetic_atom": -44}, {"order": "spins opposed in 2/3 of the Mn–Mn pairs at 4.00 Å, 2/3 at 6.93 Å and half at 7.13 Å", "energy_meV_per_magnetic_atom": -40}, {"order": "spins opposed in 2/3 of the Mn–Mn pairs at 4.00 Å, 1/3 at 6.93 Å and half at 7.13 Å", "energy_meV_per_magnetic_atom": -39}, {"order": "parallel spins", "energy_meV_per_magnetic_atom": 0}]}, "ground_state": {"method": "r²SCAN", "program": "dft", "energy_above_hull_meV_per_atom": 77}, "notes_on_the_results": {"notes": ["By their coarse meshes of k-points, the list's energies can be several meV off.", "Spins are opposed in 2/3 of the Mn–Mn pairs at 3.97 Å. The spins form alternating (012) layers, 3.3 Å apart.", "This is the lowest state found from eight collinear starts. The list's distances and energies, per Mn, are from rougher runs with fewer k-points, on the structure relaxed from parallel spins. With the two compared states relaxed and with the full k-points, this state lies 57 meV per Mn below parallel spins. The list leaves out further states, from −39 up.", "By our own fit to the orders' energies, the Mn–Mn pairs at 4.00 Å favour opposed spins, yet this order has 1/3 of them parallel. So a non-collinear order, which this search leaves out, may be lower.", "In its magnetic order, a distortion strains the crystal by up to 1.5% and shifts atoms by up to 0.01 Å, which is averaged out in the structure that is given."]}}